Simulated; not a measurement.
{"formula": "Nb2O5", "space_group": "P2_12_12_1", "property": "electronic permittivity and Born charges", "method": {"name": "HSE06 perturbation theory, with the ions held, on the structure from r²SCAN", "program": "dft", "known_error": "In our tests of HSE06 on 19 crystals without moments, the electronic permittivity was typically 2% from the measured one, and at worst 35% too low."}, "notes": ["The indices and the reflectance, at normal incidence, hold well below the gap and above the vibrations, and the polarisability is by Clausius and Mossotti's relation. A single permittivity is a mean over directions, and the single index and the reflectance follow from the mean electronic permittivity. The principal indices are listed lowest first, and the birefringence is their spread.", "Tensors have x along a and y in the plane of a and b, and a Born tensor is that of the atom at its site's listed position, with a row for each direction of the field. An element's sites are numbered in the structure's order.", "The structure's stability wasn't tested in HSE06.", "The remaining notes are on the crystal's structure and ground state.", "In a wide-gap oxide of Ti, V, Nb, Ta, Mo or W, the gap in r²SCAN is typically 0 to 15% below the measured edge of absorption, by our tests."], "caution": "The crystal's structure or ground state is in some doubt; see the notes after the results.", "structure": {"cell": {"a": 5.068, "b": 7.406, "c": 10.91}, "sites": [["Nb", "4a", 0.0796, 0.052, 0.2429], ["Nb", "4a", 0.1646, 0.5891, 0.9549], ["O", "4a", 0.0141, -0.0144, 0.4144], ["O", "4a", 0.0583, 0.3087, 0.5464], ["O", "4a", 0.1034, 0.0108, 0.6849], ["O", "4a", 0.1373, 0.6142, 0.3907], ["O", "4a", 0.1161, 0.3027, 0.2927]], "relaxed_in": "r²SCAN", "starting_structure": "a calculated one from the Materials Project"}, "values": {"electronic_permittivity": 4.22, "refractive_index": 2.05, "principal_refractive_indices": [1.978, 2.086, 2.098], "birefringence": 0.12, "reflectance_below_the_gap": 0.119, "electronic_polarisability_Å3_per_formula_unit": 12.7, "electronic_permittivity_tensor": [[4.35, 0, 0], [0, 3.91, 0], [0, 0, 4.4]], "born_charges_e": [{"site": "Nb1", "mean": 5.96, "tensor": [[5.09, 0.12, 0.26], [0.63, 6.09, 2.68], [-0.13, 0.33, 6.69]]}, {"site": "Nb2", "mean": 7.08, "tensor": [[8.42, -0.93, 0.44], [1.01, 5.67, 0.39], [-1.65, 1.31, 7.16]]}, {"site": "O1", "mean": -2.68, "tensor": [[-1.55, 0.21, 1.44], [0.61, -1.34, -1.43], [1.77, -0.46, -5.16]]}, {"site": "O2", "mean": -2.65, "tensor": [[-3.91, -2.27, 1.07], [-1.73, -2.5, 0.58], [0.89, 0.83, -1.54]]}, {"site": "O3", "mean": -2.42, "tensor": [[-3.92, 0.85, -1.85], [1.18, -1.29, 0.9], [-1.77, 0.77, -2.04]]}, {"site": "O4", "mean": -2.51, "tensor": [[-2.65, 0.9, -1.91], [1.01, -1.99, 0.95], [-2.06, 0.82, -2.88]]}, {"site": "O5", "mean": -2.78, "tensor": [[-1.48, -0.19, -0.68], [0.24, -4.64, -0.82], [-0.73, -0.82, -2.22]]}]}, "measured": ["Measured on Nb2O5 (B, C2/c): refractive index 2.64 (at 632.8 nm)."], "ground_state": {"method": "r²SCAN", "program": "dft", "energy_above_hull_meV_per_atom": 66, "magnetic_order": "none"}, "notes_on_the_results": {"notes": ["The remaining notes are on the crystal's structure and ground state.", "The crystal's relaxation moved far from the starting structure.", "The crystal lies 66 meV per atom above another structure of this formula, a measured one (COD 1528678) in space group C2/c."]}, "run_times": {"this_property": ["HSE06 single point (28 atoms, 8 k-points): 40 s on 16 vCPUs (Intel Xeon).", "HSE06 DFPT permittivity and Born charges with their ground state (28 atoms, 8 k-points, further k-points of its own for the field's response): 57 s on 16 vCPUs (AMD EPYC).", "Together these used 26 vCPU-minutes."]}}